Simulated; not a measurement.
{"defect": "a vacancy of O", "place": "2.2 Å into the amorphous HfO₂ from interface 2, amorphous La₂O₃ over amorphous HfO₂", "stack": "amorphous La₂O₃ on amorphous HfO₂", "series": ["the O vacancy in a stack of amorphous La₂O₃ on amorphous HfO₂, by its depth at interface 2, amorphous La₂O₃ over amorphous HfO₂"], "model": "The clean cell has 210 atoms and is 11.0 × 11.0 Å in the plane. It repeats 13 Å of amorphous La₂O₃ and 12 Å of amorphous HfO₂, with no vacuum. The periodic stack has 13 Å of amorphous La₂O₃ and 12 Å of amorphous HfO₂, with two abrupt interfaces and no hydrogen. Both glasses were melted and quenched together, with walls to keep their cations from mixing, on the learned potential NEP89, and then annealed on the learned potential PET-MAD, while a restraint kept the layers from polarising along the normal. This one was chosen from 8 that r²SCAN relaxed, by their energies, gaps, built-in fields and odd coordinations. r²SCAN aged it by keeping whichever of 280 local disturbances lowered it, and relaxed its atoms and its period at a fixed area. It is one model of many possible local structures.", "method": "Plane-wave PAW DFT in our DFT code, with waves that fade out about a cutoff of 510 eV and end at 561, the one k-point (¼, ¼, ¼) and 0.01 eV of Gaussian smearing. The meta-GGA r²SCAN and the screened hybrid HSE06 each relaxed all the atoms, at a fixed lattice. The learned potential PET-MAD, which knows no charge, relaxed 64 starts near this site and proposed 7 forms. Rough neutral single points, and then the relaxed states' orbitals, suggested which charges could be stable with the Fermi level between about -0.7 and 5.0 eV on HSE06's scale below. No charge past ±4 was tried, nor past ±2 in a cell that differs from the clean one only by an O atom or an added H. r²SCAN relaxed the likeliest forms, and some that were built by rule, with the charge +2, +1, 0, −1 or −2. In each charge that it held, it also relaxed any new form among the lowest two that another learned potential found from those forms and 32 or more distortions. That search had two rounds, whose starts and forms are counted together, repeats included. The second had more and other distortions, and handed up to twice as many forms to r²SCAN. HSE06 relaxed the lowest of them and further starts, with the charge +2, +1, 0, −1 or −2. Each charge's lowest state was then solved again, in every functional, with a free spin and a search for lower electronic states. A charge counts only if it stays at the defect. Its periodic images are removed by this study's own solution of Komsa and Pasquarello's model, with a Gaussian charge and a fitted dipole between layers of calculated permittivity, lined up at the far atoms. As a check, HSE06 relaxed each state again in a cell of twice the area, without that search. A layer's band edges are calculated apart, in the same functional on a k-mesh, and lined up by the potential at its inner atoms. They are the bulk material's, and lack a thin layer's confinement, though a monolayer's are those of the lone sheet. A crystal's have r²SCAN's shift from spin–orbit coupling, which nothing else has, and a glass's lie in the tails of its bands. No energy has vibrations or temperature.", "known_errors": "Against 10 measured levels of dangling bonds at Si and SiC under SiO₂, HSE06 was 0.58 eV off on average (28% of the gap). That failed our check, as it did no better between like cases than predicting no change. On Si its +1/0 levels were on average 0.31 eV too low (28%), and its 0/−1 levels 0.13 eV too high (12%). On SiC those of a C adatom over a second-layer C, which may not be the measured centre, were 2.01 eV too high (62%). Against 46 measured levels of main-group defects in bulk crystals, placed in the middle of such stacks' channels, HSE06 gave a value for 43, and was 0.13 eV off on average (7% of the gap). That missed our marks, but beat predicting no change between like cases. Against 24 measured levels of transition metals placed likewise, HSE06 was 0.18 eV off on average (13% of the gap). That passed our check. Against 9 measured levels in insulators, which are less surely assigned, HSE06 gave a value for 7, and was 0.54 eV off on average (8% of the insulator's calculated gap), mostly too low. That missed our marks, but beat predicting no change between like cases. Against 36 measured valence offsets at insulators, HSE06 was 0.73 eV off on average (36% of their size), mostly too low. That missed our marks, but beat predicting no change between like cases. HSE06's isotropic hyperfine couplings were a median of 22% from 9 measured ones. That missed our marks, but beat predicting no change between like cases. A 4×4 k-mesh moved r²SCAN's formation energies of seven defects by up to 0.03 eV (about 1%) in a stack on Si that is 12 Å wide, and a Si vacancy's by 0.18 eV (about 5%) in one of 11 Å. The search for forms had one round unless the method says two, and it can miss a lower one, above all in a glass. After one round, a harder search put some charge over 0.1 eV lower in r²SCAN in 18 of 70 random defects, by 0.55 eV on average (19% of those formation energies) and up to 1.3. After two, a third round did so in 8 of 50 others, by 0.47 eV on average (23% of those formation energies) and up to 1.0. A state with fewer than two unpaired electrons had our DFT code's light search for lower electronic states, and its standard one lowered none of 180 such states. In 139 defects, VASP's r²SCAN levels on the same structures differed by 0.02 eV on average (0.8% of the first layer's HSE06 gap).", "notes": ["In HSE06's charge +2 every held start rebonded, so that the defect left the site at which it was made, or spread into the glass. A level to a charge that stayed includes that rearrangement, which needn't be undone when the carrier returns.", "In charge +2 and −2 the atoms ended in different forms in HSE06 and r²SCAN, so part of their difference is one of structure.", "In a cell of twice the area, charge +2 relaxed to other bonds, which is part of its change there.", "No vacancy was annealed. An ionic glass can close up around an ionised one, so charge +2 may reach lower forms, which would raise its levels. In two bulk cells of amorphous IGZO, anneals gained 0.5 to 0.9 eV, though much of that may have been the glass's own ageing.", "A level within about 1 eV of an edge of amorphous HfO₂ may be that of a carrier which the glass traps by itself, beside the defect.", "In the cell of twice the area, the stack rearranged far from the defect in charge +1 and −2, so that gives no check."], "conventions": "Edges, levels and orbitals count from each functional's own valence edge of amorphous La₂O₃, where that layer comes nearest to the defect. A formation energy has the Fermi level there, and exchanges atoms with O₂ molecules. Atoms keep their numbers in the clean stack. The near atoms' places count from the defect's centre, with z across the layers. Each is at its periodic image nearest that, so a bond may cross the cell's edge. An IAO charge is an atom's charge in our DFT code's intrinsic atomic orbitals. A distortion includes any shift of whole layers against each other, which so small a cell can exaggerate.", "the_site_in_the_clean_stack_in_HSE06": {"atoms": [{"atom": "O141", "bonds_angstrom": ["Hf 2.118", "Hf 2.186", "Hf 2.243", "Hf 2.298"], "bond_angles_degrees": [95.6, 95.7, 96.7, 102.4, 103.9, 150.9], "iao_charge": -0.8}], "distances_between_its_neighbours_angstrom": [3.26, 3.28, 3.36, 3.49, 3.5, 4.17]}, "band_edges_eV": {"HSE06": {"amorphous La₂O₃": {"valence": 0.0, "conduction": 4.72}, "amorphous HfO₂": {"valence": -0.74, "conduction": 4.81}}, "HISS": {"amorphous La₂O₃": {"valence": 0.0, "conduction": 5.35}, "amorphous HfO₂": {"valence": -0.9, "conduction": 5.46}}, "TASK": {"amorphous La₂O₃": {"valence": 0.0, "conduction": 4.85}, "amorphous HfO₂": {"valence": -0.74, "conduction": 4.58}}, "r²SCAN": {"amorphous La₂O₃": {"valence": 0.0, "conduction": 3.73}, "amorphous HfO₂": {"valence": -0.65, "conduction": 3.79}}}, "lowest held charges as the Fermi level rises through the gap of amorphous La₂O₃": {"HSE06": ["+2", "0", "−2"], "HISS": ["+2", "0", "−1", "−2"], "TASK": ["+2", "0", "−1", "−2"], "r²SCAN": ["+2", "0", "−1", "−2"]}, "charge_transition_levels": [{"charges": "+2/+1", "eV": {"HSE06": 3.95, "HISS": 4.49, "TASK": 3.24, "r²SCAN": 3.18}, "against amorphous La₂O₃": {"in the gap": ["HSE06", "HISS", "TASK", "r²SCAN"]}, "in_HSE06": {"both_charges_can_be_the_lowest": false, "note": "The two charges differ in their bonds, so the distortion and any relaxation energy include that rebonding, which may have a barrier.", "from the edges of amorphous La₂O₃, eV": {"over_valence": 3.95, "under_conduction": 0.77}, "from the edges of amorphous HfO₂, eV": {"over_valence": 4.7, "under_conduction": 0.86}, "at the fixed atoms of charge +1": {"vertical_level_eV": 1.86}}}, {"charges": "+2/0", "eV": {"HSE06": 3.59, "HISS": 4.14, "TASK": 2.99, "r²SCAN": 2.88}, "against amorphous La₂O₃": {"in the gap": ["HSE06", "HISS", "TASK", "r²SCAN"]}, "in_HSE06": {"both_charges_can_be_the_lowest": true, "mass_weighted_distortion_angstrom_root_u": 23.7, "note": "The two charges differ in their bonds, so the distortion and any relaxation energy include that rebonding, which may have a barrier.", "from the edges of amorphous La₂O₃, eV": {"over_valence": 3.59, "under_conduction": 1.14}, "from the edges of amorphous HfO₂, eV": {"over_valence": 4.33, "under_conduction": 1.22}, "eV in a cell of twice the area": 3.56}}, {"charges": "+1/0", "eV": {"HSE06": 3.22, "HISS": 3.78, "TASK": 2.74, "r²SCAN": 2.58}, "against amorphous La₂O₃": {"in the gap": ["HSE06", "HISS", "TASK", "r²SCAN"]}, "in_HSE06": {"both_charges_can_be_the_lowest": false, "note": "The two charges differ in their bonds, so the distortion and any relaxation energy include that rebonding, which may have a barrier.", "from the edges of amorphous La₂O₃, eV": {"over_valence": 3.22, "under_conduction": 1.5}, "from the edges of amorphous HfO₂, eV": {"over_valence": 3.97, "under_conduction": 1.59}, "at the fixed atoms of charge +1": {"vertical_level_eV": 4.34, "relaxation_energy_eV": 1.12}, "at the fixed atoms of charge 0": {"vertical_level_eV": 2.01, "relaxation_energy_eV": 1.21}}}, {"charges": "0/−1", "eV": {"HSE06": 4.08, "HISS": 4.63, "TASK": 3.57, "r²SCAN": 3.32}, "against amorphous La₂O₃": {"in the gap": ["HSE06", "HISS", "TASK", "r²SCAN"]}, "in_HSE06": {"both_charges_can_be_the_lowest": false, "note": "The two charges differ in their bonds, so the distortion and any relaxation energy include that rebonding, which may have a barrier.", "from the edges of amorphous La₂O₃, eV": {"over_valence": 4.08, "under_conduction": 0.64}, "from the edges of amorphous HfO₂, eV": {"over_valence": 4.83, "under_conduction": 0.73}, "at the fixed atoms of charge 0": {"vertical_level_eV": 4.93}, "at the fixed atoms of charge −1": {"vertical_level_eV": 2.94, "relaxation_energy_eV": 1.14}, "eV in a cell of twice the area": 4.1}}, {"charges": "0/−2", "eV": {"HSE06": 4.08, "HISS": 4.64, "TASK": 3.6, "r²SCAN": 3.34}, "against amorphous La₂O₃": {"in the gap": ["HSE06", "HISS", "TASK", "r²SCAN"]}, "in_HSE06": {"both_charges_can_be_the_lowest": true, "note": "The two charges differ in their bonds, so the distortion and any relaxation energy include that rebonding, which may have a barrier.", "from the edges of amorphous La₂O₃, eV": {"over_valence": 4.08, "under_conduction": 0.65}, "from the edges of amorphous HfO₂, eV": {"over_valence": 4.82, "under_conduction": 0.73}}}, {"charges": "−1/−2", "eV": {"HSE06": 4.08, "HISS": 4.65, "TASK": 3.63, "r²SCAN": 3.37}, "against amorphous La₂O₃": {"in the gap": ["HSE06", "HISS", "TASK", "r²SCAN"]}, "in_HSE06": {"both_charges_can_be_the_lowest": false, "note": "The two charges differ in their bonds, so the distortion and any relaxation energy include that rebonding, which may have a barrier.", "from the edges of amorphous La₂O₃, eV": {"over_valence": 4.08, "under_conduction": 0.65}, "from the edges of amorphous HfO₂, eV": {"over_valence": 4.82, "under_conduction": 0.73}, "at the fixed atoms of charge −1": {"vertical_level_eV": 4.93, "relaxation_energy_eV": 0.86}, "at the fixed atoms of charge −2": {"vertical_level_eV": 2.88, "relaxation_energy_eV": 1.2}}}], "U = E(q+1) + E(q−1) − 2E(q), in eV, by q": {"0": {"HSE06": 0.86, "HISS": 0.85, "TASK": 0.84, "r²SCAN": 0.74}, "−1": {"HSE06": 0.0, "HISS": 0.02, "TASK": 0.06, "r²SCAN": 0.04}}, "charge_states": [{"charge": "+2", "formation_energy_eV": {"HSE06": -0.93, "HISS": -1.6, "r²SCAN": 0.77}, "in_HSE06": {"net_spin_moment_mu_B": 0, "atoms": [{"atom": "Hf110", "bonds_angstrom": {"O60": 2.02, "O153": 2.024, "O84": 2.028, "O89": 2.129, "O136": 2.227, "O177": 2.353}, "iao_charge": 1.57, "iao_charge_in_the_clean_stack": 1.55}, {"atom": "Hf105", "bonds_angstrom": {"O187": 1.971, "O154": 2.036, "O45": 2.068, "O146": 2.082, "O72": 2.114, "O189": 2.135}, "iao_charge": 1.51, "iao_charge_in_the_clean_stack": 1.57}, {"atom": "Hf121", "bonds_angstrom": {"O184": 1.973, "O164": 2.061, "O46": 2.094, "O60": 2.142, "O83": 2.163, "O154": 2.175}, "iao_charge": 1.52, "iao_charge_in_the_clean_stack": 1.51}, {"atom": "Hf120", "bonds_angstrom": {"O53": 2.057, "O83": 2.068, "O187": 2.125, "O188": 2.143, "O199": 2.202, "O84": 2.209, "O60": 2.237}, "iao_charge": 1.52, "iao_charge_in_the_clean_stack": 1.52}, {"atom": "La5", "bonds_angstrom": {"O197": 2.297, "O50": 2.334, "O57": 2.357, "O161": 2.426, "O53": 2.458}, "iao_charge": 1.13, "iao_charge_in_the_clean_stack": 1.11}, {"atom": "O60", "bonds_angstrom": {"Hf110": 2.02, "Hf121": 2.142, "Hf120": 2.237}, "bond_angles_degrees": [99.6, 102.0, 155.4], "iao_charge": -0.79, "iao_charge_in_the_clean_stack": -0.79}, {"atom": "La6", "bonds_angstrom": {"O207": 2.328, "O57": 2.387, "O76": 2.428, "O44": 2.543, "O41": 2.646, "O83": 2.653, "O184": 2.662}, "iao_charge": 1.1, "iao_charge_in_the_clean_stack": 1.12}, {"atom": "O46", "bonds_angstrom": {"Hf121": 2.094, "La12": 2.234, "La36": 2.37}, "bond_angles_degrees": [103.7, 109.7, 142.9], "iao_charge": -0.71, "iao_charge_in_the_clean_stack": -0.71}], "distances_across_the_defect_angstrom": {"Hf110–Hf120": 3.31, "Hf121–Hf120": 3.35, "Hf105–Hf121": 3.72, "Hf105–Hf120": 3.89, "Hf110–Hf121": 4.07, "Hf110–Hf105": 4.29}, "new_bonds_angstrom": {"La6–O184": 2.66, "La12–O180": 2.98, "La25–O44": 2.61, "La25–O204": 2.8, "La27–O41": 2.46, "La27–O83": 2.74, "O46–Hf121": 2.09, "O60–Hf120": 2.24, "Hf110–O177": 2.35}, "broken_bonds_angstrom": {"La5–O60": 3.86, "La6–O46": 3.62, "La13–O41": 3.83, "La18–O44": 3.17, "La23–O44": 3.3, "La24–O184": 3.5, "La25–O46": 3.62, "O60–Hf94": 4.26, "Hf125–O164": 3.44}, "largest_move_of_a_host_atom_angstrom": {"within 5 Å": 1.65, "beyond": 0.86}, "included_correction_for_periodic_images_eV": 0.05, "near_atoms_angstrom": {"O60": [0.57, -0.2, 1.07], "O187": [-1.86, -0.65, -0.37], "Hf110": [1.83, -0.73, -0.42], "Hf120": [-0.89, -1.89, 1.06], "O84": [0.65, -2.37, -0.45], "Hf105": [-1.95, 1.19, -1.08], "O136": [2.09, 1.48, -0.61], "Hf121": [-0.47, 1.17, 2.34], "O154": [-1.51, 2.12, 0.68], "O146": [-0.57, 1.33, -2.63], "O177": [1.48, -0.15, -2.67], "O83": [-1.62, -0.65, 2.55], "O164": [0.65, 2.8, 1.77], "Hf111": [1.29, 2.06, -2.4], "O199": [-1.71, -3.1, -0.59], "O139": [0.29, 3.37, -1.22], "O153": [2.92, -2.0, 0.71], "O132": [-0.96, -2.07, -2.88], "O53": [0.5, -2.98, 2.11], "O189": [-2.73, 0.05, -2.71], "O89": [3.75, -0.65, -1.35], "O45": [-3.88, 1.58, -0.43], "O72": [-2.33, 3.14, -1.79], "O184": [0.29, 1.12, 4.16], "O188": [-2.31, -3.33, 1.78], "O46": [-1.95, 2.22, 3.39], "La12": [-3.64, 2.72, 2.01], "La5": [2.22, -2.41, 3.77], "La6": [-1.2, -0.84, 5.16], "O57": [1.14, -1.19, 5.47], "O50": [4.13, -1.08, 3.82], "O207": [-1.17, -3.13, 4.7], "O161": [2.86, -4.4, 2.54], "La36": [-0.84, 2.93, 5.36], "O41": [-3.82, -1.2, 5.14], "O44": [-1.93, 1.08, 6.65], "O197": [2.87, -3.38, 5.75], "O76": [-1.11, -1.87, 7.36]}}, "change of HSE06's formation energy in a cell of twice the area, eV": 0.05, "higher_forms_without_the_electronic_search": {"HSE06": [{"eV_higher": 0.05, "net_spin_moment_mu_B": 0, "new_bonds_angstrom": {"La27–O41": 2.78, "O84–Hf121": 2.28, "Hf110–O145": 2.32, "Hf110–O175": 2.64}, "broken_bonds_angstrom": {"La5–O153": 3.66, "La13–O41": 3.75, "O84–Hf100": 4.24, "O84–Hf122": 4.26}}], "r²SCAN": [{"eV_higher": 0.05, "net_spin_moment_mu_B": 0, "new_bonds_angstrom": {"La6–O184": 2.64, "La12–O180": 3.0, "La25–O44": 2.71, "La25–O204": 2.8, "La27–O41": 2.5, "La27–O83": 2.72, "O46–Hf121": 2.11, "O60–Hf120": 2.25, "Hf110–O177": 2.37}, "broken_bonds_angstrom": {"La5–O60": 3.82, "La6–O46": 3.59, "La13–O41": 3.8, "La23–O44": 3.24, "La24–O184": 3.52, "La25–O46": 3.53, "O60–Hf94": 4.23, "Hf125–O164": 3.46}}]}}, {"charge": "+1", "formation_energy_eV": {"HSE06": 3.02, "HISS": 2.89, "r²SCAN": 3.94}, "in_HSE06": {"net_spin_moment_mu_B": 1, "atoms": [{"atom": "Hf110", "bonds_angstrom": {"O84": 1.995, "O153": 2.047, "O60": 2.065, "O89": 2.085, "O136": 2.113}, "iao_charge": 1.41, "iao_charge_in_the_clean_stack": 1.55}, {"atom": "Hf105", "bonds_angstrom": {"O187": 1.993, "O146": 2.078, "O72": 2.115, "O45": 2.138, "O189": 2.166, "O154": 2.187}, "iao_charge": 1.47, "iao_charge_in_the_clean_stack": 1.57}, {"atom": "Hf121", "bonds_angstrom": {"O184": 1.955, "O60": 2.065, "O83": 2.074, "O164": 2.101, "O154": 2.152}, "iao_charge": 1.4, "iao_charge_in_the_clean_stack": 1.51}, {"atom": "Hf120", "bonds_angstrom": {"O83": 2.054, "O188": 2.078, "O53": 2.086, "O187": 2.093, "O84": 2.105, "O199": 2.164}, "iao_charge": 1.42, "iao_charge_in_the_clean_stack": 1.52}, {"atom": "La13", "bonds_angstrom": {"O204": 2.29, "O37": 2.318, "O69": 2.444, "O76": 2.533, "O38": 2.598, "O44": 2.599}, "iao_charge": 1.07, "iao_charge_in_the_clean_stack": 1.11}, {"atom": "O41", "bonds_angstrom": {"La25": 2.377, "La31": 2.53, "La6": 2.545, "La27": 2.657}, "bond_angles_degrees": [85.9, 98.9, 100.2, 106.8, 111.7, 148.6], "iao_charge": -0.78, "iao_charge_in_the_clean_stack": -0.76}, {"atom": "O84", "bonds_angstrom": {"Hf110": 1.995, "Hf120": 2.105, "Hf100": 2.262}, "bond_angles_degrees": [105.2, 109.9, 144.9], "iao_charge": -0.76, "iao_charge_in_the_clean_stack": -0.78}, {"atom": "Hf122", "bonds_angstrom": {"O161": 1.998, "O201": 2.096, "O209": 2.1, "O53": 2.113, "O153": 2.132, "O63": 2.154}, "iao_charge": 1.51, "iao_charge_in_the_clean_stack": 1.52}], "distances_across_the_defect_angstrom": {"Hf110–Hf121": 3.3, "Hf110–Hf120": 3.36, "Hf121–Hf120": 3.43, "Hf105–Hf121": 3.68, "Hf105–Hf120": 3.74, "Hf110–Hf105": 4.36}, "new_bonds_angstrom": {"La27–O41": 2.66}, "broken_bonds_angstrom": {"La13–O41": 3.83, "O84–Hf122": 2.95}, "largest_move_of_a_host_atom_angstrom": {"within 5 Å": 0.41, "beyond": 0.8}, "hirshfeld_spins": {"Hf110": 0.22, "Hf121": 0.2, "Hf105": 0.14, "Hf120": 0.12}, "hyperfine_couplings_MHz": [{"atom": "Hf110", "isotope": "Hf-177", "isotropic": 55.1, "principal_values": [44.8, 45.8, 74.7]}, {"atom": "Hf121", "isotope": "Hf-177", "isotropic": 36.8, "principal_values": [22.0, 23.5, 64.9]}, {"atom": "Hf105", "isotope": "Hf-177", "isotropic": 33.0, "principal_values": [29.3, 29.9, 39.6]}, {"atom": "O136", "isotope": "O-17", "isotropic": -16.3, "principal_values": [-24.9, -12.2, -11.9]}], "localised_orbitals": [{"eV": 2.26, "spin": "up", "filling": 1.0, "share_on_the_near_atoms": 0.88, "largest_shares": {"Hf110": 0.17, "Hf121": 0.15, "Hf105": 0.1, "O84": 0.08}}, {"eV": 4.13, "spin": "down", "filling": 0.0, "share_on_the_near_atoms": 0.82, "largest_shares": {"Hf110": 0.15, "Hf105": 0.14, "Hf121": 0.12, "Hf120": 0.08}}, {"eV": 4.8, "spin": "up", "filling": 0.0, "share_on_the_near_atoms": 0.48, "largest_shares": {"Hf105": 0.11, "Hf120": 0.07, "Hf110": 0.06, "Hf100": 0.04}}], "included_correction_for_periodic_images_eV": 0.03, "near_atoms_angstrom": {"Hf110": [2.0, -0.74, -0.18], "O84": [0.56, -2.08, -0.52], "O187": [-2.13, -0.73, -0.18], "Hf121": [0.32, 1.08, 2.0], "Hf120": [-0.9, -1.96, 0.99], "Hf105": [-1.88, 1.09, -0.95], "O136": [2.03, 1.26, -0.85], "O154": [-1.23, 2.08, 0.89], "O83": [-0.92, -0.52, 2.45], "O60": [2.01, -0.09, 1.78], "O146": [-0.63, 1.26, -2.59], "O164": [1.31, 2.75, 1.18], "O177": [1.44, -0.12, -3.11], "Hf111": [1.26, 1.98, -2.55], "O139": [0.33, 3.32, -1.29], "O199": [-1.69, -3.16, -0.63], "O53": [0.55, -3.1, 1.95], "O132": [-0.98, -2.11, -2.89], "O189": [-2.74, 0.02, -2.62], "O153": [2.97, -2.35, 0.64], "O89": [3.68, -0.77, -1.41], "O72": [-2.29, 3.08, -1.55], "O45": [-3.88, 1.48, -0.28], "Hf100": [-0.12, -3.76, -1.87], "O184": [0.53, 1.88, 3.78], "O188": [-2.31, -3.28, 1.77], "Hf122": [2.0, -4.23, 0.9], "O201": [1.34, -4.87, -0.99], "La6": [-1.34, -0.74, 5.0], "La27": [-4.29, -1.95, 2.67], "O209": [0.71, 5.25, 1.56], "O63": [3.8, -4.53, -0.24], "O161": [2.95, -4.55, 2.63], "O41": [-3.85, -1.08, 5.14], "La25": [-4.56, 1.17, 5.42], "O44": [-1.47, 1.48, 7.17], "O76": [-1.2, -1.71, 7.21], "La31": [5.2, -2.55, 5.81], "La13": [-2.65, -0.26, 8.69], "O204": [-4.65, 0.85, 8.71], "O37": [-0.98, -0.9, 10.16], "O38": [-2.3, 1.97, 9.98], "O69": [-3.62, -2.18, 9.86]}}}, {"charge": "0", "formation_energy_eV": {"HSE06": 6.25, "HISS": 6.67, "r²SCAN": 6.53}, "in_HSE06": {"net_spin_moment_mu_B": 0, "atoms": [{"atom": "Hf110", "bonds_angstrom": {"O60": 2.041, "O153": 2.071, "O84": 2.083, "O136": 2.112, "O89": 2.139}, "iao_charge": 1.31, "iao_charge_in_the_clean_stack": 1.55}, {"atom": "Hf105", "bonds_angstrom": {"O187": 2.011, "O146": 2.104, "O72": 2.145, "O154": 2.176, "O45": 2.191, "O189": 2.231}, "iao_charge": 1.38, "iao_charge_in_the_clean_stack": 1.57}, {"atom": "Hf121", "bonds_angstrom": {"O184": 1.995, "O83": 2.069, "O60": 2.08, "O154": 2.137, "O164": 2.151}, "iao_charge": 1.35, "iao_charge_in_the_clean_stack": 1.51}, {"atom": "Hf120", "bonds_angstrom": {"O83": 2.087, "O187": 2.095, "O84": 2.111, "O53": 2.113, "O188": 2.18, "O199": 2.186}, "iao_charge": 1.32, "iao_charge_in_the_clean_stack": 1.52}], "distances_across_the_defect_angstrom": {"Hf110–Hf121": 3.22, "Hf110–Hf120": 3.22, "Hf121–Hf120": 3.32, "Hf105–Hf121": 3.53, "Hf105–Hf120": 3.56, "Hf110–Hf105": 4.23}, "largest_move_of_a_host_atom_angstrom": {"within 5 Å": 0.16, "beyond": 0.06}, "localised_orbitals": [{"eV": 2.35, "spin": "both", "filling": 1.0, "share_on_the_near_atoms": 0.88, "largest_shares": {"Hf110": 0.19, "Hf105": 0.13, "Hf121": 0.13, "Hf120": 0.13}}, {"eV": 4.81, "spin": "both", "filling": 0.0, "share_on_the_near_atoms": 0.56, "largest_shares": {"Hf120": 0.12, "Hf105": 0.09, "Hf110": 0.09, "Hf121": 0.06}}, {"eV": 4.97, "spin": "both", "filling": 0.0, "share_on_the_near_atoms": 0.4, "largest_shares": {"Hf105": 0.14, "Hf123": 0.07, "Hf100": 0.05, "Hf110": 0.04}}], "included_correction_for_periodic_images_eV": 0.0, "near_atoms_angstrom": {"Hf110": [1.98, -0.74, -0.1], "Hf105": [-1.79, 1.02, -0.88], "Hf121": [0.29, 1.05, 1.98], "Hf120": [-0.84, -1.9, 0.93], "O187": [-2.25, -0.8, -0.16], "O84": [0.73, -2.38, -0.39], "O136": [2.12, 1.24, -0.84], "O154": [-1.25, 2.1, 0.93], "O83": [-0.99, -0.5, 2.47], "O60": [2.05, -0.05, 1.82], "O146": [-0.62, 1.26, -2.61], "O164": [1.3, 2.76, 1.16], "O177": [1.44, -0.15, -3.09], "Hf111": [1.28, 1.93, -2.52], "O139": [0.34, 3.27, -1.28], "O199": [-1.65, -3.17, -0.65], "O132": [-0.94, -2.13, -2.87], "O53": [0.5, -3.05, 2.09], "O189": [-2.68, -0.04, -2.63], "O153": [3.02, -2.3, 0.77], "O89": [3.69, -0.81, -1.38], "O72": [-2.25, 3.01, -1.54], "O45": [-3.85, 1.45, -0.26], "O184": [0.54, 1.89, 3.77], "O188": [-2.32, -3.31, 1.7]}}, "change of HSE06's formation energy in a cell of twice the area, eV": 0.0}, {"charge": "−1", "formation_energy_eV": {"HSE06": 10.33, "HISS": 11.31, "r²SCAN": 9.85}, "in_HSE06": {"net_spin_moment_mu_B": 1, "atoms": [{"atom": "Hf110", "bonds_angstrom": {"O60": 2.054, "O153": 2.086, "O84": 2.087, "O136": 2.109, "O89": 2.145}, "iao_charge": 1.31, "iao_charge_in_the_clean_stack": 1.55}, {"atom": "Hf105", "bonds_angstrom": {"O187": 2.043, "O189": 2.196, "O72": 2.196, "O154": 2.233, "O146": 2.254, "O45": 2.314}, "iao_charge": 1.18, "iao_charge_in_the_clean_stack": 1.57}, {"atom": "Hf121", "bonds_angstrom": {"O184": 2.001, "O83": 2.068, "O60": 2.076, "O154": 2.11, "O164": 2.154}, "iao_charge": 1.35, "iao_charge_in_the_clean_stack": 1.51}, {"atom": "Hf120", "bonds_angstrom": {"O187": 2.085, "O83": 2.1, "O84": 2.105, "O53": 2.125, "O199": 2.172, "O188": 2.188}, "iao_charge": 1.31, "iao_charge_in_the_clean_stack": 1.52}, {"atom": "Hf123", "bonds_angstrom": {"O132": 1.988, "O144": 2.049, "O146": 2.057, "O177": 2.108, "O189": 2.307, "O196": 2.372}, "iao_charge": 1.34, "iao_charge_in_the_clean_stack": 1.5}], "distances_across_the_defect_angstrom": {"Hf110–Hf120": 3.21, "Hf110–Hf121": 3.22, "Hf121–Hf120": 3.33, "Hf105–Hf120": 3.49, "Hf105–Hf121": 3.5, "Hf110–Hf105": 4.06}, "new_bonds_angstrom": {"Hf101–O146": 2.54}, "largest_move_of_a_host_atom_angstrom": {"within 5 Å": 0.37, "beyond": 0.09}, "hirshfeld_spins": {"Hf105": 0.34, "Hf123": 0.26}, "hyperfine_couplings_MHz": [{"atom": "Hf123", "isotope": "Hf-177", "isotropic": 111.8, "principal_values": [103.6, 105.2, 126.6]}, {"atom": "Hf105", "isotope": "Hf-177", "isotropic": 49.3, "principal_values": [36.7, 42.5, 68.8]}, {"atom": "O146", "isotope": "O-17", "isotropic": -9.1, "principal_values": [-18.8, -4.3, -4.2]}, {"atom": "Hf110", "isotope": "Hf-177", "isotropic": -14.5, "principal_values": [-16.1, -15.1, -12.1]}], "localised_orbitals": [{"eV": 2.14, "spin": "up", "filling": 1.0, "share_on_the_near_atoms": 0.87, "largest_shares": {"Hf105": 0.19, "Hf110": 0.17, "Hf120": 0.11, "Hf121": 0.1}}, {"eV": 2.35, "spin": "down", "filling": 1.0, "share_on_the_near_atoms": 0.88, "largest_shares": {"Hf110": 0.2, "Hf105": 0.16, "Hf120": 0.13, "Hf121": 0.12}}, {"eV": 3.23, "spin": "up", "filling": 1.0, "share_on_the_near_atoms": 0.77, "largest_shares": {"Hf105": 0.27, "Hf123": 0.18, "O189": 0.06, "O146": 0.05}}, {"eV": 4.8, "spin": "down", "filling": 0.0, "share_on_the_near_atoms": 0.7, "largest_shares": {"Hf105": 0.14, "Hf110": 0.11, "Hf123": 0.1, "Hf120": 0.08}}, {"eV": 4.86, "spin": "up", "filling": 0.0, "share_on_the_near_atoms": 0.64, "largest_shares": {"Hf105": 0.14, "Hf120": 0.12, "Hf110": 0.09, "Hf121": 0.07}}], "included_correction_for_periodic_images_eV": 0.03, "near_atoms_angstrom": {"Hf110": [1.92, -0.73, -0.15], "Hf105": [-1.71, 0.93, -0.9], "Hf121": [0.28, 1.03, 1.98], "Hf120": [-0.86, -1.91, 0.92], "O187": [-2.34, -0.82, -0.06], "O84": [0.7, -2.41, -0.39], "O136": [2.11, 1.24, -0.87], "O154": [-1.24, 2.08, 0.96], "O60": [2.04, -0.06, 1.78], "O83": [-0.97, -0.53, 2.5], "O164": [1.31, 2.74, 1.17], "O146": [-0.68, 1.52, -2.82], "O177": [1.41, -0.13, -3.07], "Hf111": [1.27, 1.95, -2.56], "O139": [0.39, 3.28, -1.27], "Hf123": [-0.62, -0.4, -3.55], "O199": [-1.66, -3.19, -0.64], "O189": [-2.69, -0.03, -2.61], "O53": [0.48, -3.08, 2.09], "O153": [2.99, -2.29, 0.73], "O132": [-1.02, -2.25, -2.94], "O72": [-2.22, 3.0, -1.46], "O89": [3.66, -0.82, -1.41], "O45": [-3.88, 1.43, -0.26], "O184": [0.54, 1.87, 3.78], "O188": [-2.33, -3.33, 1.71], "O144": [-2.04, -0.62, -5.01], "O196": [0.55, -1.1, -5.49]}}, "change of HSE06's formation energy in a cell of twice the area, eV": 0.02, "higher_forms_without_the_electronic_search": {"r²SCAN": [{"eV_higher": 0.12, "net_spin_moment_mu_B": 1}]}}, {"charge": "−2", "formation_energy_eV": {"HSE06": 14.4, "HISS": 15.96, "r²SCAN": 13.22}, "in_HSE06": {"net_spin_moment_mu_B": 0, "atoms": [{"atom": "Hf110", "bonds_angstrom": {"O84": 2.089, "O136": 2.091, "O153": 2.162, "O89": 2.206, "O177": 2.234, "Hf121": 3.536, "Hf105": 3.653}, "iao_charge": 1.14, "iao_charge_in_the_clean_stack": 1.55}, {"atom": "Hf105", "bonds_angstrom": {"O187": 1.995, "O154": 2.176, "O72": 2.187, "O189": 2.191, "O45": 2.482, "O146": 2.657, "Hf110": 3.653}, "iao_charge": 1.15, "iao_charge_in_the_clean_stack": 1.57}, {"atom": "Hf121", "bonds_angstrom": {"O60": 2.004, "O184": 2.047, "O83": 2.059, "O164": 2.158, "O154": 2.252, "Hf110": 3.536}, "iao_charge": 1.36, "iao_charge_in_the_clean_stack": 1.51}, {"atom": "Hf120", "bonds_angstrom": {"O84": 2.067, "O187": 2.091, "O53": 2.097, "O83": 2.098, "O188": 2.175, "O199": 2.242}, "iao_charge": 1.32, "iao_charge_in_the_clean_stack": 1.52}, {"atom": "O60", "bonds_angstrom": {"Hf121": 2.004, "Hf94": 2.121, "La5": 2.488}, "bond_angles_degrees": [98.7, 122.7, 136.9], "iao_charge": -0.76, "iao_charge_in_the_clean_stack": -0.79}], "distances_across_the_defect_angstrom": {"Hf110–Hf120": 3.29, "Hf121–Hf120": 3.33, "Hf105–Hf120": 3.46, "Hf105–Hf121": 3.52, "Hf110–Hf121": 3.54, "Hf110–Hf105": 3.65}, "new_bonds_angstrom": {"La25–O54": 3.11, "Hf101–O146": 2.42, "Hf105–Hf110": 3.65, "Hf110–O177": 2.23}, "broken_bonds_angstrom": {"O60–Hf110": 3.4}, "largest_move_of_a_host_atom_angstrom": {"within 5 Å": 0.78, "beyond": 0.28}, "localised_orbitals": [{"eV": 2.08, "spin": "both", "filling": 1.0, "share_on_the_near_atoms": 0.86, "largest_shares": {"Hf105": 0.21, "Hf110": 0.2, "Hf121": 0.09, "Hf120": 0.08}}, {"eV": 3.13, "spin": "both", "filling": 1.0, "share_on_the_near_atoms": 0.83, "largest_shares": {"Hf110": 0.2, "Hf105": 0.16, "Hf123": 0.13, "Hf121": 0.08}}, {"eV": 4.96, "spin": "both", "filling": 0.0, "share_on_the_near_atoms": 0.65, "largest_shares": {"Hf105": 0.18, "Hf110": 0.1, "Hf121": 0.05, "Hf123": 0.04}}], "included_correction_for_periodic_images_eV": 0.13, "near_atoms_angstrom": {"Hf105": [-1.59, 0.89, -0.85], "Hf110": [1.63, -0.84, -0.85], "Hf121": [0.48, 0.9, 2.0], "Hf120": [-0.87, -1.96, 0.98], "O187": [-2.28, -0.81, -0.05], "O154": [-1.16, 2.03, 0.95], "O136": [2.11, 1.2, -0.88], "O84": [0.52, -2.56, -0.44], "O83": [-0.89, -0.55, 2.53], "O164": [1.38, 2.68, 1.16], "O60": [2.18, -0.07, 2.42], "O177": [1.5, -0.27, -3.01], "O139": [0.33, 3.16, -1.28], "Hf111": [1.25, 1.91, -2.58], "O153": [2.79, -2.19, 0.37], "O189": [-2.58, -0.04, -2.57], "O146": [-0.64, 1.61, -3.22], "O199": [-1.75, -3.24, -0.64], "O53": [0.48, -3.11, 2.1], "O132": [-1.05, -2.3, -2.94], "O72": [-2.23, 2.86, -1.54], "O89": [3.73, -0.76, -1.53], "O45": [-3.92, 1.42, -0.18], "O184": [0.59, 1.96, 3.75], "O188": [-2.35, -3.36, 1.74], "La5": [2.21, -2.25, 3.62], "Hf94": [4.24, 0.4, 2.55]}}, "higher_forms_without_the_electronic_search": {"r²SCAN": [{"eV_higher": 0.05, "net_spin_moment_mu_B": 0, "new_bonds_angstrom": {"La25–O54": 3.05, "Hf101–O146": 2.42, "Hf105–Hf110": 3.66, "Hf110–O177": 2.24}, "broken_bonds_angstrom": {"O60–Hf110": 3.41}}, {"eV_higher": 0.54, "net_spin_moment_mu_B": 0}]}}], "to_add_to_HSE06's_formation_energies_eV": {"with O from amorphous HfO₂ that is in equilibrium with the element Hf": -5.2}, "agreement_of_the_functionals": {"formation_energies_of_one_sign": "4 of 5"}, "run_times": ["r²SCAN relaxation in our DFT code, 18 runs (209 to 210 atoms): 86 to 2,401 s each on 16 vCPUs (AMD EPYC, Intel Xeon, Intel Xeon 6975P-C).", "search of the defect's forms with the learned potential PET-MAD, 2 runs (209 atoms): 355 to 622 s each on 16 vCPUs (AMD EPYC).", "r²SCAN single point with a search for lower states in our DFT code, 6 runs (209 to 210 atoms): 390 to 1,534 s each on 16 vCPUs (AMD EPYC, Intel Xeon).", "r²SCAN rough single points on the proposed forms in our DFT code, 2 runs (209 atoms): 150 to 228 s each on 16 vCPUs (AMD EPYC, Intel Xeon).", "relaxations with a learned potential, and not DFT, 10 runs (209 atoms): 7 to 13 s each on one shared H100.", "HSE06 relaxation in our DFT code, 2 runs (210 to 420 atoms): 26 to 34 s each on one H200.", "HSE06 single point with a search for lower states in our DFT code (210 atoms): 53 s on one H200.", "HSE06 relaxation in our DFT code, 5 runs (209 atoms): 744 to 1,950 s each on 16 vCPUs (AMD EPYC, Intel Xeon).", "HSE06 relaxation in our DFT code, 2 runs (209 atoms): 1,044 to 1,049 s each on 32 vCPUs (AMD EPYC).", "HSE06 single point with a search for lower states in our DFT code, 12 runs (209 atoms): 1,069 to 6,507 s each on 32 vCPUs (AMD EPYC, Intel Xeon).", "HISS single point with a search for lower states in our DFT code, 5 runs (209 atoms): 1,362 to 3,691 s each on 32 vCPUs (AMD EPYC, Intel Xeon).", "HISS single point with a search for lower states in our DFT code (210 atoms): 81 s on one H200.", "TASK single point with a search for lower states in our DFT code, 6 runs (209 to 210 atoms): 364 to 1,750 s each on 16 vCPUs (AMD EPYC, Intel Xeon).", "HSE06 relaxation in our DFT code, 5 runs (419 atoms): 58 to 162 s each on one H100."]}